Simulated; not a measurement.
{"formula": "Ba3ReO5Cl2", "space_group": "Cmcm", "property": "effective masses", "method": {"name": "r²SCAN without spin–orbit coupling or phonons, as the bare bands' conductivity masses, averaged over each edge's carriers at 300 K", "program": "The DFT code and BoltzTraP2 26.3.1"}, "notes": ["A carrier's mass is the harmonic mean over directions.", "The distance to the next band is the least at one k-point, among the states within 0.1 eV of the edge.", "The masses are averaged over magnetic domains.", "Spin–orbit coupling on its heavy atoms can change the masses markedly.", "The moments are held in their order, which a real crystal may have lost at 300 K. Another order, even of nearly the same energy, can halve or double a heavy mass.", "Values are capped at 50 mₑ. A heavier mass is only rough, and the interpolation's noise can make it far too light.", "The remaining notes are on the crystal's structure and ground state.", "The magnetic orders were compared without spin–orbit coupling, which is strong on Re, and can change which is lowest.", "r²SCAN can choose the wrong magnetic order, or give one to a crystal that really has none."], "caution": "Some of these results are doubtful; see the notes after them.", "values": {"electron_mass_mₑ": 13, "electron_masses_by_direction_mₑ": {"along c": 9.1, "along a": 9.7, "along b": 39}, "electron_density_of_states_mass_mₑ": 8.2, "effective_density_of_conduction_states_at_300_K_per_cm3": 5.9e+20, "distance_to_the_next_conduction_band_of_its_spin_eV": 0.0, "hole_mass_mₑ": 29, "hole_masses_by_direction_mₑ": {"along c": 12, "along a": "over 50", "along b": "over 50"}, "hole_density_of_states_mass_mₑ": 14, "effective_density_of_valence_states_at_300_K_per_cm3": 1.3e+21, "distance_to_the_next_valence_band_of_its_spin_eV": 0.0}, "structure": {"cell": {"a": 5.808, "b": 13.97, "c": 11.478}, "sites": [["Ba", "4c", 0, 0.0986, 0.25], ["Ba", "8f", 0, 0.3477, 0.0422], ["Re", "4c", 0, 0.763, 0.25], ["O", "4c", 0, 0.8854, 0.25], ["O", "16h", 0.2217, 0.2771, 0.6374], ["Cl", "4a", 0, 0, 0], ["Cl", "4c", 0, 0.506, 0.25]], "relaxed_in": "r²SCAN", "starting_structure": "a calculated one from the Open Quantum Materials Database"}, "ground_state": {"method": "r²SCAN", "program": "dft", "energy_above_hull_meV_per_atom": 0, "magnetic_order": "antiferromagnetic"}, "notes_on_the_results": {"notes": ["Holes: 11.5 mₑ along c, 68 along a and 390 along b, with a harmonic mean of 28.7. Their density-of-states mass, with all bands and valleys, is 13.6 mₑ. At the edge's own wavevector, the next band of its spin lies 0.08 eV lower. Among the states within 0.1 eV of the edge, that vertical distance falls to zero.", "The gap of these bands, 1.37 eV, is well under HSE06's, 2.62, so their edges may be other states than the real ones, or have other shapes.", "The magnetic cell is twice as large as the crystal's primitive cell. That folds the bands, so the next band can be the same one, brought from another wavevector.", "The interpolation failed our checks on a uniform k-mesh of 60 points, so these masses are from one of 160, with any finer points near the band edges.", "The remaining notes are on the crystal's structure and ground state.", "Without a U, the gap in r²SCAN of a compound with moments on an open d shell can be several times too narrow."], "on_the_method": {"known_error": "We have no test on magnets or on bands as narrow as its electrons' and holes', whose masses depend strongly on the functional, and whose real carriers often hop as small polarons."}}, "run_times": {"this_property": ["r²SCAN single point with band energies, 12 runs (44 atoms, 48 k-points, spin-polarised): from 61 s (bands at 22 k-points) to 14 min (bands at 377 k-points) on 16 vCPUs, summing to 65 min.", "BoltzTraP2, band interpolation and Boltzmann transport, 2 runs (44 atoms, 24 bands): 4 s (147 irreducible k-points) and 8 s (745 irreducible k-points) on 4 vCPUs.", "Together these used 17 vCPU-hours."]}}